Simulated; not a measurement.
{"formula": "Sr2NiO4", "space_group": "Fd-3m", "property": "plasma frequency and Fermi velocity", "method": {"name": "r²SCAN+U (U = 2.4 eV on Ni)", "program": "The DFT code and BoltzTraP2 26.3.1", "known_error": "In our tests on 28 metals, its plasma frequencies missed the measured ones by 13% in the median and were mostly too high, most of all in the magnets Fe and FeSn, at 1.7 and 2.6 times the measured."}, "notes": ["BoltzTraP2 interpolated the bands from 104 irreducible k-points. The sums over the Fermi surface are at 300 K, without spin–orbit coupling. The plasma frequency is Drude's, unscreened. All electrons are taken to have one mean free path λ, which isn't calculated. Correlations that make electrons heavier are left out.", "These figures depend on the U, and this method can leave a real Mott insulator metallic.", "These are the figures of the magnetic order that is given, and can change much with that order.", "The remaining notes are on the crystal's structure and ground state.", "r²SCAN+U can choose the wrong magnetic order, or give one to a crystal that really has none."], "caution": "The crystal's structure or ground state is in some doubt; see the notes after the results.", "values": {"plasma_frequency_eV": 1.08, "rms_fermi_velocity_1e5_m_per_s": 1.11, "resistivity_times_mean_free_path_1e-16_ohm_m2": 56.3, "spin_polarisation_of_current_percent": -100}, "structure": {"origin_choice": 2, "cell": {"a": 9.508}, "sites": [["Sr", "16c", 0, 0, 0], ["Ni", "8b", 0.375, 0.375, 0.375], ["O", "32e", 0.2619, 0.2619, 0.2619]], "relaxed_in": "r²SCAN+U (U = 2.4 eV on Ni)", "starting_structure": "a calculated one from the Open Quantum Materials Database"}, "ground_state": {"method": "r²SCAN+U", "program": "dft", "energy_above_hull_meV_per_atom": 444, "magnetic_order": "ferromagnetic"}, "notes_on_the_results": {"notes": ["The mean plasma frequency is 0.00 eV for the majority spin and 1.08 eV for the minority spin, which add in squares. In these sums the two spins have 0.00 and 0.56 states per eV and atom. With one relaxation time, the current's spin polarisation is 100%, in favour of the minority spin.", "The remaining notes are on the crystal's structure and ground state.", "Another structure of this formula, one built by analogy with a form of Sr₂FeO₄, in space group I4/mmm, lies 411 meV per atom below the crystal.", "The Ni ions lie on a symmetry axis and, by a rough count from the net moment, may have their d level partly filled. Uniform strains that split it led to no clearly lower state, but no run started from a Jahn–Teller distortion that alternates from ion to ion. So r²SCAN+U could have missed a gap that needs such a distortion, or an order of the orbitals or charges.", "The crystal comes out as a metal with its U, which suits insulators: a U favours moments, and an order of charges or orbitals that would open a gap can be missed."]}, "run_times": {"this_property": ["r²SCAN+U single point with band energies, 5 runs (14 atoms, 8×8×8 k-mesh, spin-polarised): from 14 s (bands at 20 k-points) to 68 s (bands at 320 k-points) on 16 vCPUs, summing to 2.9 min.", "BoltzTraP2, band interpolation and Boltzmann transport, 3 runs (14 atoms, 11 bands): from 3 s (20 irreducible k-points) to 3 s (104 irreducible k-points) on 4 vCPUs (AMD EPYC), summing to 9 s.", "Together these used 47 vCPU-minutes."]}}